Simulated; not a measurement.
{"formula": "GaP", "space_group": "F-43m", "property": "a dopant's or impurity's charge states, levels and formation energy", "of": {"defect": "Cl on P's site"}, "series": ["Guests on P's site in GaP (F-43m)", "Cl on P's site in different crystals"], "results": {"r²SCAN": {"method": {"name": "r²SCAN supercell at one k-point, searched from several starting structures in PBEsol, corrected for its size, and set against HSE06's band edges, with the energies of the states that are stable or nearly so from a larger supercell of 128 atoms", "program": "VASP 6.6.1 for the supercells and the alignment of the band edges, and our DFT code for the host's permittivities, gap in HSE06 and competing phases, with our own scripts for the search, the relaxations and the size correction", "known_error": "As it's run here, against 16 measured levels of s and p elements on a site (12 in Si or Ge), this method was 0.09 eV off on average, or 7% of the gap (34% at worst), where guessing mid-gap is 31% off. That passed our mark. It gave no value for 2 more. The tests of the method as it's run here weren't blind: the calculation, and our rules for which values count, were refined after results on those cases had been seen, though nothing was fitted to them. Formation energies were checked only for 8 interstitial 3d metals in Si, and were 0.43 eV (16%) from measured ones on average, and mostly too low.", "formation_energies": "They are VASP's, all lowered by 0.04 eV, which is our DFT code's difference from it on single points at a charge of +2, each with its own elements. That is because VASP's PAW files here are lighter."}, "values": {"host_band_gap_in_HSE06_eV": 2.26, "stable_charges": [2, 1, 0, -1, -2], "transition_levels": [{"charges": "+2/+1", "above_valence_band_eV": 1.48, "below_conduction_band_eV": 0.78}, {"charges": "+1/0", "above_valence_band_eV": 1.52, "below_conduction_band_eV": 0.74}, {"charges": "0/-1", "above_valence_band_eV": 2.17, "below_conduction_band_eV": 0.09}, {"charges": "-1/-2", "above_valence_band_eV": 2.25, "below_conduction_band_eV": 0.01}], "formation_energy_with_fermi_level_at_valence_band_top_eV": {"+2": -0.15, "+1": 1.33, "0": 2.85, "-1": 5.01, "-2": 7.26, "-3": 10.21}, "formation_energy_with_fermi_level_in_mid_gap_eV": 2.11, "growth_for_these_energies": {"favours_the_defect": "most", "chemical_potentials_from_elements_at_0_K_eV": {"Cl": -1.82, "P": -1.05}, "in_equilibrium_with": ["elemental Ga", "solid GaCl₂ (structure by analogy)"]}, "unpaired_electrons": {"+2": 0, "+1": 1, "0": 0, "-1": 1, "-2": 0}, "capture_of_a_carrier": {"charge_before": 1, "captures": "hole", "zero_phonon_line_eV": 1.48, "relaxation_energy_eV": 0.15, "mean_phonon_energy_meV": 30, "huang_rhys_factor": 5.0, "classical_barrier_to_nonradiative_capture_eV": 2.89, "emission_peak_if_radiative_eV": 1.33, "emission_width_at_300_K_eV": 0.22}}, "bader_charges": {"method": "Bader's partition of r²SCAN's density in our DFT code, on VASP's structures and spins, in units of e. They are usually much smaller than formal charges.", "by_the_cell's_charge": {"+2": {"guest": -0.66, "atom_that_it_replaces": -0.92, "nearest_neighbours": [{"element": "Ga", "count": 4, "mean_charge": 0.98, "in_the_perfect_crystal": 0.92}]}, "+1": {"guest": -0.67, "atom_that_it_replaces": -0.92, "nearest_neighbours": [{"element": "Ga", "count": 4, "mean_charge": 0.92, "in_the_perfect_crystal": 0.92}]}, "0": {"guest": -0.7, "atom_that_it_replaces": -0.92, "nearest_neighbours": [{"element": "Ga", "count": 3, "mean_charge": 0.9, "in_the_perfect_crystal": 0.92}]}, "−1": {"guest": -0.72, "atom_that_it_replaces": -0.92, "nearest_neighbours": [{"element": "Ga", "count": 3, "mean_charge": 0.84, "in_the_perfect_crystal": 0.92}]}, "−2": {"guest": -0.7, "atom_that_it_replaces": -0.92, "nearest_neighbours": [{"element": "Ga", "count": 3, "mean_charge": 0.76, "in_the_perfect_crystal": 0.92}]}}}, "second_code": {"method": "Our DFT code repeated the stable states in r²SCAN as single points on VASP's structures and spins, with its own PAW files and its own energies of the elements. It then searched each for a lower electronic state, with the spin free and the atoms held. The structures, the band edges, any change in a larger supercell and any hydrogen-like estimate are taken from the first calculation, so those aren't checked.", "levels_above_valence_band": {"(+2/+1)": {"VASP_eV": 1.48, "dft_eV": 1.49, "difference_as_percent_of_the_gap": 0.5}, "(+1/0)": {"VASP_eV": 1.52, "dft_eV": 1.51, "difference_as_percent_of_the_gap": -0.3}, "(0/−1)": {"VASP_eV": 2.17, "dft_eV": 2.17, "difference_as_percent_of_the_gap": 0.0}, "(−1/−2)": {"VASP_eV": 2.25, "dft_eV": 2.23, "difference_as_percent_of_the_gap": -0.7}}, "formation_energy_from_the_elements_in_mid_gap": {"VASP_eV": 1.38, "dft_eV": 1.33, "difference_as_percent": -3.1}, "search_by_charge": {"+2": "It found no state more than 0.05 eV lower.", "+1": "It found no state more than 0.05 eV lower.", "0": "It found no state more than 0.05 eV lower.", "−1": "It found no state more than 0.05 eV lower.", "−2": "It found no state more than 0.05 eV lower."}}, "g0w0": {"method": "Our DFT code ran G₀W₀ from r²SCAN, without spin–orbit coupling, on the host's own cell, with a k-mesh of 4×4×4, and on the defect's closed shells, with the supercell's 54 sites and one k-point. A closed shell's quasiparticle gives the level with the atoms held, and our own code corrects that for the cell's size, taking its charge as a point. VASP's energy of the relaxation that follows is added where an electron leaves, and subtracted where one arrives. A level that takes several electrons at once is the mean of its steps. These levels weren't converged in the cell's size or checked against measurements, and a d or f level can depend strongly on the functional from which G₀W₀ starts.", "host's_gap_eV": 2.4, "levels": {"(+2/+1)": {"r²SCAN's_level_as_percent_of_HSE06's_gap": 66, "G₀W₀'s_level_above_its_valence_band_eV": 1.64, "as_percent_of_its_gap": 68, "steps": [{"from_charge": 2, "to_charge": 1, "G₀W₀'s_level_with_the_atoms_held_eV": 1.69, "r²SCAN's_relaxation_energy_eV": 0.09, "change_in_a_larger_supercell_eV": 0.04}]}, "(+1/0)": {"r²SCAN's_level_as_percent_of_HSE06's_gap": 67, "G₀W₀'s_level_above_its_valence_band_eV": 1.58, "as_percent_of_its_gap": 66, "steps": [{"from_charge": 0, "to_charge": 1, "G₀W₀'s_level_with_the_atoms_held_eV": 0.31, "r²SCAN's_relaxation_energy_eV": 1.33, "change_in_a_larger_supercell_eV": -0.06}]}, "(0/−1)": {"r²SCAN's_level_as_percent_of_HSE06's_gap": 96, "G₀W₀'s_level_above_its_valence_band_eV": 2.4, "as_percent_of_its_gap": 100, "steps": [{"from_charge": 0, "to_charge": -1, "G₀W₀'s_level_with_the_atoms_held_eV": 2.65, "r²SCAN's_relaxation_energy_eV": 0.05, "further_fall_to_the_orientation_as_found_eV": 0.24, "note": "That relaxation is to the final state as relaxed again from its copy nearest the initial structure. The further fall is probably an artefact of this supercell and its k-point. It enters the level as a relaxation does, since the larger supercell's change counts from the orientation as found.", "change_in_a_larger_supercell_eV": 0.04}]}, "(−1/−2)": {"r²SCAN's_level_as_percent_of_HSE06's_gap": 99, "G₀W₀'s_level_above_its_valence_band_eV": 2.39, "as_percent_of_its_gap": 99, "steps": [{"from_charge": -2, "to_charge": -1, "G₀W₀'s_level_with_the_atoms_held_eV": 1.4, "r²SCAN's_relaxation_energy_eV": 0.66, "further_fall_to_the_orientation_as_found_eV": 0.12, "note": "That relaxation is to the final state as relaxed again from its copy nearest the initial structure. The further fall is probably an artefact of this supercell and its k-point. It enters the level as a relaxation does, since the larger supercell's change counts from the orientation as found.", "change_in_a_larger_supercell_eV": 0.21}]}}}}, "HSE06": {"method": {"name": "HSE06 supercell at one k-point, with the atoms relaxed from where r²SCAN left them after a search in PBEsol, and corrected for its size, with r²SCAN's changes of energy in a larger supercell of 128 atoms", "program": "Our DFT code, after the semilocal runs in VASP 6.6.1, with our own scripts for the search, the relaxations and the size correction", "known_error": "As it's run here, against 18 measured levels of s and p elements on a site (13 in Si or Ge), this method was 0.08 eV off on average, or 9% of the gap (36% at worst), and mostly too high, where guessing mid-gap is 32% off. That passed our mark. The tests of the method as it's run here weren't blind: the calculation, and our rules for which values count, were refined after results on those cases had been seen, though nothing was fitted to them."}, "values": {"host_band_gap_eV": 2.26, "stable_charges": [2, 0, -2], "further_charges_may_be_stable": true, "transition_levels": [{"charges": "+2/0", "above_valence_band_eV": 1.54, "below_conduction_band_eV": 0.72}, {"charges": "0/-2", "above_valence_band_eV": 2.23, "below_conduction_band_eV": 0.03}]}}, "DD-RSH-CAM": {"method": {"name": "DD-RSH-CAM supercell at one k-point, with the atoms relaxed from where r²SCAN left them after a search in PBEsol, and corrected for its size, with r²SCAN's changes of energy in a larger supercell of 128 atoms", "program": "Our DFT code, after the semilocal runs in VASP 6.6.1, with our own scripts for the search, the relaxations and the size correction", "known_error": "As it's run here, against 16 measured levels of s and p elements on a site (13 in Si or Ge), this method was 0.10 eV off on average, or 10% of the gap (42% at worst), and mostly too high, where guessing mid-gap is 31% off. That passed our mark. It gave no value for 2 more. The tests of the method as it's run here weren't blind: the calculation, and our rules for which values count, were refined after results on those cases had been seen, though nothing was fitted to them."}, "values": {"host_band_gap_eV": 2.31, "stable_charges": [2, 0, -2], "further_charges_may_be_stable": true, "transition_levels": [{"charges": "+2/0", "above_valence_band_eV": 1.56, "below_conduction_band_eV": 0.76}, {"charges": "0/-2", "above_valence_band_eV": 2.27, "below_conduction_band_eV": 0.04}]}}}, "agreement": "The functionals r²SCAN, HSE06 and DD-RSH-CAM agree that this defect can turn positive (a donor level) or negative (an acceptor level), but not on its charges: in r²SCAN it is stable at a charge of +2, +1, 0, −1 and −2; in HSE06 and DD-RSH-CAM at +2, 0 and −2. A level counts here however deep it is, and needn't dope the crystal. Further charges may be stable in HSE06 and DD-RSH-CAM. Of the levels that can be compared, (0/−2) differs most: HSE06 and DD-RSH-CAM put it 99% and 98% of the way up their gaps, and differ by 1% of the gap. These results aren't independent: the hybrids start from r²SCAN's structures and spins, or from each other's, and try no other charge, and r²SCAN takes HSE06's band edges.", "formation_energy_from_the_elements_in_mid_gap": {"about": "The guest comes from its element at 0 K, and any atom that it replaces returns to its own, so no compound limits their chemical potentials. The Fermi level is in the middle of HSE06's gap, and each method has its own lowest charge there. The elements have r²SCAN's structures and magnetic orders in each method, but for weak moments and moves worth under 0.05 eV, and any change that r²SCAN found in a larger supercell is added in each. Unless it's noted otherwise, the r²SCAN and rev-vdW-DF2 values are VASP's, shifted by our DFT code's difference from it on single points in r²SCAN. The HSE06 value comes from the same code and supercells as its levels, with no dispersion forces. The rev-vdW-DF2 value comes from single points in VASP on r²SCAN's structures and spins, at each charge within 0.5 eV of the lowest in r²SCAN. HSE06's and rev-vdW-DF2's formation energies haven't been checked against measurements.", "r²SCAN": {"program": "VASP, shifted towards our DFT code", "charge": 2, "energy_eV": 1.33}, "HSE06": {"program": "our DFT code", "charge": 2, "energy_eV": 1.44, "by_charge_with_fermi_level_at_valence_band_top_eV": {"+2": -0.82, "0": 2.25, "−2": 6.72}}, "rev-vdW-DF2": {"program": "VASP, shifted towards our DFT code", "charge": 2, "energy_eV": 1.25}, "agreement": {"on_the_sign": "they agree", "spread_eV": 0.19, "spread_as_percent_of_the_mean_size": 14}}, "explaining_quantities": {"about": "These are for the first supercell, and the charges that came out stable, except those whose energy is only an estimate. Each functional relaxes from the last one's structure, and stops once it's predicted to gain under 8 meV more (16 in r²SCAN, after its first step), so distances may be a few hundredths of an Å off its own minimum, or still the last one's. One k-point can split bonds that should be equal, by as much as 6% for a soft centre in a narrow gap, and so a splitting of that size doesn't show a real distortion. A guest's move off its site may be false too. Orbitals are Kohn–Sham ones at the supercell's one k-point, which misses the band edges, and count from that functional's own valence-band top with no correction for the cell's charge, so they aren't transition levels. The nearest atoms needn't all be bonded.", "host_band_edges_on_r²SCAN's_structure_with_the_mean_potentials_aligned": {"r²SCAN": {"valence_band_top_eV": 0.0, "conduction_band_bottom_eV": 1.85}, "HSE06": {"valence_band_top_eV": -0.25, "conduction_band_bottom_eV": 2.01}}, "host_static_permittivity_in_r²SCAN_principal_values": [11.4, 11.4, 11.4], "r²SCAN": {"moments_and_shares": "within VASP's atomic spheres", "nearest_atoms_of_the_replaced_atom_Å": {"Ga": [2.36, 2.36, 2.36, 2.36]}, "by_charge": {"+2": {"nearest_atoms_Å": {"Ga": [2.61, 2.61, 2.72, 2.74]}, "guest_off_its_site_Å": 0.07, "largest_move_of_a_host_atom_Å": 0.33, "the_cell's_moment_μB": 0, "highest_filled_orbital": {"eV": -0.27, "percent_on_the_guest": 1}, "lowest_empty_orbital": {"eV": 1.63, "percent_on_the_guest": 10}}, "+1": {"nearest_atoms_Å": {"Ga": [2.54, 2.56, 2.68, 2.7]}, "guest_off_its_site_Å": 0.15, "largest_move_of_a_host_atom_Å": 0.27, "the_cell's_moment_μB": 1, "moment_on_the_guest_μB": 0.05, "highest_filled_orbital": {"eV": 1.53, "percent_on_the_guest": 11}, "lowest_empty_orbital": {"eV": 1.84, "percent_on_the_guest": 10}}, "0": {"nearest_atoms_Å": {"Ga": [2.36, 2.36, 2.88, 2.9]}, "guest_off_its_site_Å": 0.98, "largest_move_of_a_host_atom_Å": 0.6, "the_cell's_moment_μB": 0, "highest_filled_orbital": {"eV": 0.25, "percent_on_the_guest": 13}, "lowest_empty_orbital": {"eV": 2.06, "percent_on_the_guest": 1}}, "-1": {"nearest_atoms_Å": {"Ga": [2.35, 2.36, 2.83, 3.02]}, "guest_off_its_site_Å": 1.23, "largest_move_of_a_host_atom_Å": 0.6, "the_cell's_moment_μB": 1, "moment_on_the_guest_μB": 0.03, "highest_filled_orbital": {"eV": 1.38, "percent_on_the_guest": 5}, "lowest_empty_orbital": {"eV": 1.76, "percent_on_the_guest": 4}}, "-2": {"nearest_atoms_Å": {"Ga": [2.25, 2.58, 2.58], "P": [2.84]}, "guest_off_its_site_Å": 1.39, "largest_move_of_a_host_atom_Å": 0.82, "the_cell's_moment_μB": 0, "highest_filled_orbital": {"eV": 0.69, "percent_on_the_guest": 7}, "lowest_empty_orbital": {"eV": 2.05, "percent_on_the_guest": 3}}}}, "HSE06": {"moments_and_shares": "Hirshfeld's and Voronoi's, in our DFT code", "nearest_atoms_of_the_replaced_atom_Å": {"Ga": [2.36, 2.36, 2.36, 2.36]}, "by_charge": {"+2": {"nearest_atoms_Å": {"Ga": [2.6, 2.6, 2.72, 2.73]}, "guest_off_its_site_Å": 0.07, "largest_move_of_a_host_atom_Å": 0.33, "the_cell's_moment_μB": 0, "highest_filled_orbital": {"eV": -0.34, "percent_on_the_guest": 0}, "lowest_empty_orbital": {"eV": 2.12, "percent_on_the_guest": 9}}, "0": {"no_atom_moved_in_this_functional": true, "nearest_atoms_Å": {"Ga": [2.36, 2.36, 2.88, 2.9]}, "guest_off_its_site_Å": 0.98, "largest_move_of_a_host_atom_Å": 0.6, "the_cell's_moment_μB": 0, "highest_filled_orbital": {"eV": 0.27, "percent_on_the_guest": 10}, "lowest_empty_orbital": {"eV": 2.5, "percent_on_the_guest": 2}}, "-2": {"nearest_atoms_Å": {"Ga": [2.25, 2.59, 2.59], "P": [2.84]}, "guest_off_its_site_Å": 1.39, "largest_move_of_a_host_atom_Å": 0.82, "the_cell's_moment_μB": 0, "highest_filled_orbital": {"eV": 0.75, "percent_on_the_guest": 6}, "lowest_empty_orbital": {"eV": 2.49, "percent_on_the_guest": 4}}}}, "DD-RSH-CAM": {"moments_and_shares": "Hirshfeld's and Voronoi's, in our DFT code", "nearest_atoms_of_the_replaced_atom_Å": {"Ga": [2.36, 2.36, 2.36, 2.36]}, "by_charge": {"+2": {"nearest_atoms_Å": {"Ga": [2.58, 2.59, 2.7, 2.71]}, "guest_off_its_site_Å": 0.06, "largest_move_of_a_host_atom_Å": 0.31, "the_cell's_moment_μB": 0, "highest_filled_orbital": {"eV": -0.33, "percent_on_the_guest": 0}, "lowest_empty_orbital": {"eV": 2.19, "percent_on_the_guest": 9}}, "0": {"nearest_atoms_Å": {"Ga": [2.36, 2.36, 2.86, 2.88]}, "guest_off_its_site_Å": 0.97, "largest_move_of_a_host_atom_Å": 0.61, "the_cell's_moment_μB": 0, "highest_filled_orbital": {"eV": 0.29, "percent_on_the_guest": 10}, "lowest_empty_orbital": {"eV": 2.55, "percent_on_the_guest": 2}}, "-2": {"nearest_atoms_Å": {"Ga": [2.25, 2.58, 2.58], "P": [2.84]}, "guest_off_its_site_Å": 1.39, "largest_move_of_a_host_atom_Å": 0.82, "the_cell's_moment_μB": 0, "highest_filled_orbital": {"eV": 0.77, "percent_on_the_guest": 6}, "lowest_empty_orbital": {"eV": 2.58, "percent_on_the_guest": 4}}}}}, "structure": {"host": {"relaxed_in": "r²SCAN", "relaxed_by": "our DFT code", "cell": {"a": 5.452}, "sites": [["Ga", "4a", 0, 0, 0], ["P", "4c", 0.25, 0.25, 0.25]], "starting_structure": "a measured one from the Crystallography Open Database"}, "defect_in_r²SCAN": {"supercell_vectors_Å": [[-8.178, 0.0, 8.178], [0.0, 8.178, 8.178], [-8.178, 8.178, 0.0]], "the_16_nearest_atoms_from_the_guest_by_charge_Å": {"+2": [["Ga", -1.53, -1.45, -1.53], ["Ga", 1.53, -1.46, 1.53], ["Ga", 1.54, 1.62, -1.55], ["Ga", -1.56, 1.63, 1.55], ["P", 2.73, -2.67, -0.03], ["P", 0.02, -2.67, -2.74], ["P", -0.03, -2.67, 2.74], ["P", -2.74, -2.67, 0.02], ["P", 2.73, 0.05, -2.74], ["P", 2.74, 0.1, 2.74], ["P", -2.75, 0.05, 2.74], ["P", -2.75, 0.11, -2.74], ["P", 2.74, 2.81, 0.03], ["P", -0.04, 2.81, -2.74], ["P", 0.03, 2.81, 2.74], ["P", -2.75, 2.81, -0.04]], "+1": [["Ga", 1.5, -1.39, 1.51], ["Ga", -1.53, -1.38, -1.52], ["Ga", 1.49, 1.64, -1.5], ["Ga", -1.53, 1.64, 1.51], ["P", 2.73, -2.6, -0.02], ["P", -0.04, -2.6, 2.74], ["P", 0.0, -2.6, -2.74], ["P", -2.76, -2.59, 0.02], ["P", 2.72, 0.14, -2.74], ["P", 2.72, 0.17, 2.74], ["P", -2.75, 0.17, -2.74], ["P", -2.76, 0.14, 2.74], ["P", 2.72, 2.88, 0.01], ["P", -0.03, 2.88, -2.74], ["P", -0.01, 2.88, 2.74], ["P", -2.76, 2.88, -0.01]], "0": [["Ga", -1.61, -0.74, -1.56], ["Ga", 1.57, -0.73, 1.61], ["Ga", 0.96, 2.54, -0.95], ["Ga", -0.98, 2.54, 0.99], ["P", -0.01, -1.86, -2.79], ["P", 2.8, -1.86, 0.02], ["P", -2.83, -1.86, 0.04], ["P", -0.03, -1.85, 2.84], ["Ga", 1.34, -3.16, -1.34], ["Ga", -1.38, -3.15, 1.39], ["P", 2.54, 1.1, -2.53], ["P", -2.57, 1.1, 2.58], ["P", -2.74, 0.96, -2.69], ["P", 2.7, 0.96, 2.74], ["Ga", 1.36, -0.32, -3.99], ["Ga", 4.0, -0.32, -1.35]], "-1": [["Ga", 1.8, 0.5, -1.42], ["Ga", -1.43, 0.5, 1.81], ["Ga", -0.76, -2.62, -0.76], ["Ga", 1.13, -2.56, 1.13], ["P", -2.66, 1.64, 0.2], ["P", 0.2, 1.64, -2.66], ["Ga", -1.17, 2.89, -1.17], ["P", 3.01, 1.6, 0.21], ["P", 0.2, 1.6, 3.01], ["P", -2.35, -1.32, -2.35], ["Ga", 1.55, 2.89, 1.55], ["Ga", -1.17, 0.09, -3.82], ["Ga", -3.83, 0.09, -1.17], ["P", 2.93, -1.2, -2.54], ["P", -2.55, -1.2, 2.94], ["P", 2.76, -1.32, 2.76]], "-2": [["Ga", 0.8, 1.96, -0.78], ["Ga", -2.51, -0.6, -0.01], ["Ga", 0.04, -0.61, 2.51], ["P", 2.0, 0.36, -1.99], ["P", -1.07, -2.29, -1.69], ["P", 1.7, -2.29, 1.08], ["Ga", -2.06, 0.96, 2.08], ["Ga", 0.38, -1.04, -3.08], ["Ga", 3.1, -1.04, -0.37], ["Ga", 0.39, -3.61, -0.38], ["P", -0.94, 3.09, -1.8], ["P", 1.83, 3.09, 0.95], ["P", -3.74, 0.37, -1.78], ["P", 1.8, 0.37, 3.75], ["Ga", -2.32, 1.68, -3.12], ["Ga", 3.15, 1.68, 2.34]]}}}, "notes": {"on all the methods": ["Charges from +2 to −4 were calculated, in a supercell of 54 atoms whose images lie 11.6 Å apart. There, at one mean-value k-point, away from Γ, VASP relaxed 86 defect structures with PBEsol, and then, with r²SCAN, the best at each charge that the defect held. A relaxation stops, often at its first step in the second functional, once it is predicted to gain under 4 meV more in the first or 8 meV in the second (16 after its first step), and that gain is counted. One that runs out of steps may have up to 50 meV left. The size correction (after Kumagai and Oba) uses a static permittivity of 11.4. Of the structures in PBEsol, 44 began from random distortions, at charges of +2, +1, 0, −1 and −2. Where PBEsol left other forms near the best there, the lowest few were relaxed in r²SCAN too. Last, six in PBEsol began from the best structure of a nearby charge. That stage, with its finds carried to nearby charges, lowered the first supercell's own state by 0.28 eV at 0 and 0.12 eV at −1. Since the first supercell's size can decide between close structures, two more of them, at a charge of −2, were relaxed in r²SCAN in a larger one too. No clearly lower state came of that.", "Only the nearest neighbours are listed, so longer bonds may be left out.", "Every value leaves out spin–orbit coupling, which in r²SCAN narrows the host's gap by 0.03 eV (1%).", "The host was relaxed with its symmetry kept. On a coarser k-mesh that both codes took, VASP's gap with the supercell's PAW files differs from our DFT code's in HSE06 by +0.000 eV (+0.0%), and in DD-RSH-CAM by +0.011 eV (+0.5%).", "DD-RSH-CAM's share of exact exchange comes from the electronic permittivity in r²SCAN, and wasn't made self-consistent. Fitted to the screening in the random-phase approximation on r²SCAN's bands, its inverse range is 1.25 Å⁻¹.", "The search can still miss a lower structure. In 91 settled defects of a random sample, twelve further random starting structures at each charge that they held lowered the least energy at some Fermi level by over 0.1 eV in 11, in r²SCAN's first supercell. The median of those falls was 0.4 eV (17% of the gap), and the largest 1.9 eV. Counting unstable charges too, 27 of 424 states fell by over 0.1 eV. This record's values include no such further random structures.", "At a charge of 0 and −1, the stage with random starts replaced the search's earlier state, for a gain of under 0.5 eV. That earlier state didn't go on to any larger supercell or hybrid, where it could be the lower. ", "To scale any error here, 0.1 eV is 4.4% of this crystal's gap in HSE06. The tests and other runs of ours that the methods' notes cite mostly used earlier builds of the programs."], "on r²SCAN": ["Aligned by the mean electrostatic potential, HSE06's valence-band top lies 0.25 eV below r²SCAN's, and its conduction-band bottom 0.16 eV above r²SCAN's, whose gap is 1.85 eV with the supercell's settings. Unless it is said below, a deep level stays put while those edges move, so its depth changes by that edge's shift.", "With r²SCAN, VASP also relaxed the states that are stable or nearly so in a larger supercell, of 128 atoms whose images lie 15.4 Å apart, and corrected them likewise. That changed their energies by 0.00 eV at +2, +0.04 eV at +1, −0.02 eV at 0, +0.01 eV at −1 and +0.22 eV at −2. The results include those changes, while the structures and the relaxation that follows a capture are the first cell's. Any other charge takes the change of the nearest one that was repeated. Counting from the valence-band top, the first cell alone gave (+2/+1) at 1.44 eV; (+1/0) at 1.58 eV; (0/−2) at 2.09 eV. A still larger cell might move (−1/−2) by up to as much again, either way.", "At a charge of +2, it has 4 Ga at 2.61 to 2.74 Å, where P had 4 Ga at 2.36 Å. At a charge of +1, with one unpaired electron and 55% of the atoms' spin on two Ga and one Cl, it has 4 Ga at 2.54 to 2.70 Å, where P had 4 Ga at 2.36 Å. At a charge of 0, it has 3 Ga at 2.36 to 2.88 Å, where P had 4 Ga at 2.36 Å (of which 1 Ga is now 2.90 Å away), and lies 1.0 Å off the site. At a charge of −1, with one unpaired electron and 57% of the atoms' spin on three Ga, it has 3 Ga at 2.35 to 2.83 Å, where P had 4 Ga at 2.36 Å (of which 1 Ga is now 3.02 Å away), and lies 1.2 Å off the site. At a charge of −2, it has 3 Ga at 2.25 to 2.58 Å, where P had 4 Ga at 2.36 Å (of which 1 Ga is now 3.08 Å away), and lies 1.4 Å off the site, and one Ga atom has moved 0.8 Å towards the defect's site.", "At a charge of +1 the defect can capture a hole from the valence-band top, which frees 1.48 eV. The atoms then move, by 1.3 amu^½ Å in mass-weighted distance, and give 0.15 eV to phonons, so the emission peaks at 1.33 eV. Of that relaxation, 0.06 eV is the correction for the cell's size, mostly for the ions' polarisation beyond it. The motion and its forces are only those within the cell. By the forces that set off that motion, the phonons' mean energy is 30 meV, and so the Huang–Rhys factor is 5.0. That makes the band 0.16 eV wide at half its height in the cold, and 0.22 eV at 300 K. The two states' parabolas cross 2.9 eV up, which is the classical barrier to capture without light. Any error in HSE06's gap passes into these energies. Stiff modes rule the phonons' mean energy, so the Huang–Rhys factor is a lower bound. In our tests of an earlier version of this method in GaN, emission peaks were 0.15 to 0.9 eV too low, or 4 to 26% of its gap.", "That near the conduction-band bottom, and at so high a charge, (−1/−2) may not lie in the gap at all, given the error of the correction for the cell's size.", "With the Fermi level at the valence-band top, the formation energy is 13.14 eV at a charge of −4. By these runs that charge is never stable, and in a larger cell the defect may not keep it.", "Cl₂ is taken as no richer than at 1000 K and 1 bar, and all else is at 0 K. With the Fermi level less than 0.08 eV above the valence-band top its energy is below zero, so it would form until it had pushed the Fermi level back.", "At a charge of −3, where it isn't stable, the last carriers may be the band's own, which only so small a cell holds near the defect. The level (0/−1) lies inside r²SCAN's own conduction band, and would leave the gap if it moved with that edge to HSE06's. The level (−1/−2) lies inside r²SCAN's own conduction band, and would leave the gap if it moved with that edge to HSE06's. The charges +1 and −1 are stable by 0.04 eV at most, which is within this method's error, so they may not all be stable.", "The chemical potentials rest on energies at 0 K in r²SCAN, by our DFT code, of the elements, the host and any competing phases, each relaxed within its symmetry and searched for lower magnetic states in small cells. Those phases were picked from lists of known and predicted crystals by earlier calculations and learned potentials' estimates, so one may have been missed. Unmeasured cells that seem to be only the host with a little of the guest weren't counted."], "on HSE06": ["Our DFT code then relaxed the perfect cell and seven of the defect's structures in HSE06, on the same lattice. The perfect cell's atoms hardly moved. The valence-band top is the perfect cell's highest level, moved by HSE06's step from its k-point to the true top, and the gap of 2.3 eV is HSE06's by our DFT code.", "At each structure's end our DFT code searched for a lower electronic state, with the net spin free. The atoms were held in that search, so it can miss a state that is lower only once they have moved. For the states that count it found none more than 0.03 eV lower.", "With r²SCAN, VASP also relaxed the states that are stable or nearly so in a larger supercell, of 128 atoms whose images lie 15.4 Å apart, and corrected them likewise. That changed their energies by 0.00 eV at +2, +0.04 eV at +1, −0.02 eV at 0, +0.01 eV at −1 and +0.22 eV at −2. HSE06 wasn't run in that cell, and its energies at those charges are given the same changes. A still larger cell might move a level by up to as much again, either way. Any other charge takes the change of the nearest one that was repeated.", "As the Fermi level rises through the gap, the defect's charge goes from +2 to 0, then −2. (+2/0) lies 1.54 eV above the valence-band top and 0.72 eV below the conduction-band bottom. It takes more than one electron at once, but there the charge +1 lies 0.03 eV higher, so near that a negative U isn't shown. (0/−2) lies 2.23 eV above the valence-band top and 0.03 eV below the conduction-band bottom. It takes more than one electron at once, but there the charge −1 lies 0.01 eV higher, so near that a negative U isn't shown.", "Counting from the valence-band top, the study from r²SCAN's energies, in the same gap, has (+2/+1) at 1.48 eV; (+1/0) at 1.52 eV; (0/−1) at 2.17 eV; (−1/−2) at 2.25 eV.", "At a charge of +2, it has 4 Ga at 2.60 to 2.73 Å, where P had 4 Ga at 2.36 Å. At a charge of 0, it has 3 Ga at 2.36 to 2.88 Å, where P had 4 Ga at 2.36 Å (of which 1 Ga is now 2.90 Å away), and lies 1.0 Å off the site. At a charge of −2, it has 3 Ga at 2.25 to 2.59 Å, where P had 4 Ga at 2.36 Å (of which 1 Ga is now 3.08 Å away), and lies 1.4 Å off the site, and 2 Ga atoms have moved 0.6 to 0.8 Å off their sites.", "The defect's own relaxation in HSE06 gained 0.00 eV at +2, 0.00 eV at +1, 0.00 eV at 0, 0.02 eV at −1, 0.01 eV at −2, 0.01 eV at −3 and 0.01 eV at −4.", "The following capture's numbers are only for information, and aren't settled, since one of its two states isn't counted as stable. At a charge of 0 the defect can capture a hole from the valence-band top, which frees 1.51 eV. The atoms then move, by 11.3 amu^½ Å in mass-weighted distance, and give 1.36 eV to phonons, so the emission peaks at 0.15 eV. Of that relaxation, 0.03 eV is the correction for the cell's size, mostly for the ions' polarisation beyond it. The motion and its forces are only those within the cell. By the forces that set off that motion, the phonons' mean energy is 16 meV, and so the Huang–Rhys factor is 86. That makes the band 0.35 eV wide at half its height in the cold, and 0.63 eV at 300 K. The two states' parabolas cross 0.00 eV up, which is the classical barrier to capture without light. Any error in HSE06's gap passes into these energies. This capture is at the level (+1/0), 1.51 eV above the valence-band top and 0.75 eV below the conduction-band bottom. That isn't among the levels above, since the state at a charge of +1 misses being stable by 0.03 eV where it comes nearest. In that state, with one unpaired electron and 40% of the atoms' spin on two Ga and one Cl, it has 4 Ga at 2.53 to 2.70 Å, where P had 4 Ga at 2.36 Å.", "That near the conduction-band bottom, and at so high a charge, (0/−2) may not lie in the gap at all, given the error of the correction for the cell's size."], "on DD-RSH-CAM": ["Our DFT code then relaxed the perfect cell and seven of the defect's structures in DD-RSH-CAM, on the same lattice. The perfect cell's atoms hardly moved. The valence-band top is the perfect cell's highest level, moved by DD-RSH-CAM's step from its k-point to the true top, and the gap of 2.3 eV is DD-RSH-CAM's by our DFT code. DD-RSH-CAM's share of exact exchange falls from 100% at short range to 11% at long range, which is the inverse of the crystal's electronic permittivity, and is half way between at 0.4 Å.", "At each structure's end our DFT code searched for a lower electronic state, with the net spin free. The atoms were held in that search, so it can miss a state that is lower only once they have moved. For the states that count it found none more than 0.03 eV lower.", "With r²SCAN, VASP also relaxed the states that are stable or nearly so in a larger supercell, of 128 atoms whose images lie 15.4 Å apart, and corrected them likewise. That changed their energies by 0.00 eV at +2, +0.04 eV at +1, −0.02 eV at 0, +0.01 eV at −1 and +0.22 eV at −2. DD-RSH-CAM wasn't run in that cell, and its energies at those charges are given the same changes. A still larger cell might move a level by up to as much again, either way. Any other charge takes the change of the nearest one that was repeated.", "As the Fermi level rises through the gap, the defect's charge goes from +2 to 0, then −2. (+2/0) lies 1.56 eV above the valence-band top and 0.76 eV below the conduction-band bottom. It takes more than one electron at once, but there the charge +1 lies 0.03 eV higher, so near that a negative U isn't shown. (0/−2) lies 2.27 eV above the valence-band top and 0.04 eV below the conduction-band bottom. It takes more than one electron at once, but there the charge −1 lies 0.03 eV higher, so near that a negative U isn't shown.", "Counting from the valence-band top, the study from r²SCAN's energies, in HSE06's gap of 2.3 eV, has (+2/+1) at 1.48 eV; (+1/0) at 1.52 eV; (0/−1) at 2.17 eV; (−1/−2) at 2.25 eV. That puts (+2/+1) 0.78 eV, (+1/0) 0.74 eV, (0/−1) 0.09 eV and (−1/−2) 0.01 eV below HSE06's conduction-band bottom.", "At a charge of +2, it has 4 Ga at 2.58 to 2.71 Å, where P had 4 Ga at 2.36 Å. At a charge of 0, it has 3 Ga at 2.36 to 2.86 Å, where P had 4 Ga at 2.36 Å (of which 1 Ga is now 2.88 Å away), and lies 1.0 Å off the site. At a charge of −2, it has 3 Ga at 2.25 to 2.58 Å, where P had 4 Ga at 2.36 Å (of which 1 Ga is now 3.07 Å away), and lies 1.4 Å off the site, and 2 Ga atoms have moved 0.6 to 0.8 Å off their sites.", "The defect's own relaxation in DD-RSH-CAM gained 0.01 eV at +2, 0.01 eV at +1, 0.01 eV at 0, 0.03 eV at −1, 0.02 eV at −2, 0.02 eV at −3 and 0.02 eV at −4.", "The following capture's numbers are only for information, and aren't settled, since one of its two states isn't counted as stable. At a charge of 0 the defect can capture a hole from the valence-band top, which frees 1.53 eV. The atoms then move, by 11.5 amu^½ Å in mass-weighted distance, and give 1.32 eV to phonons, so the emission peaks at 0.21 eV. Of that relaxation, 0.03 eV is the correction for the cell's size, mostly for the ions' polarisation beyond it. The motion and its forces are only those within the cell. By the forces that set off that motion, the phonons' mean energy is 16 meV, and so the Huang–Rhys factor is 84. That makes the band 0.34 eV wide at half its height in the cold, and 0.62 eV at 300 K. The two states' parabolas cross 0.01 eV up, which is the classical barrier to capture without light. Any error in DD-RSH-CAM's gap passes into these energies. This capture is at the level (+1/0), 1.53 eV above the valence-band top and 0.79 eV below the conduction-band bottom. That isn't among the levels above, since the state at a charge of +1 misses being stable by 0.03 eV where it comes nearest. In that state, with one unpaired electron and 44% of the atoms' spin on three Ga and one Cl, it has 4 Ga at 2.53 to 2.69 Å, where P had 4 Ga at 2.36 Å.", "That near the conduction-band bottom, and at so high a charge, (0/−2) may not lie in the gap at all, given the error of the correction for the cell's size."]}, "run_times": ["HSE06 single point, with a search for lower states, in our DFT code (54 atoms): 11 s on one H100.", "HSE06 relaxation, with a search for lower states, in our DFT code (54 atoms): 16 s on one H100.", "HSE06 band edges of the host in our DFT code (2 atoms): 7 s on 16 vCPUs (AMD EPYC).", "HSE06 relaxation, with a search for lower states, in our DFT code, 7 runs (54 atoms): 242 to 1,140 s each on 8 vCPUs (Intel Xeon).", "DD-RSH-CAM single point, with a search for lower states, in our DFT code (54 atoms): 19 s on one H200.", "DD-RSH-CAM relaxation, with a search for lower states, in our DFT code (54 atoms): 13 s on one H100.", "DD-RSH-CAM band edges of the host in our DFT code (2 atoms): 9 s on 16 vCPUs (AMD EPYC).", "DD-RSH-CAM relaxation, with a search for lower states, in our DFT code, 7 runs (54 atoms): 321 to 1,373 s each on 8 vCPUs (AMD EPYC, Intel Xeon).", "HSE06 single point, with a search for lower states, in our DFT code (54 atoms): 419 s on 8 vCPUs (Intel Xeon).", "DD-RSH-CAM single point, with a search for lower states, in our DFT code (54 atoms): 492 s on 8 vCPUs (Intel Xeon).", "HSE06 single point of a reference in our DFT code, 2 runs (2 to 4 atoms): 5 to 16 s each on 8 vCPUs (AMD EPYC).", "r²SCAN single point, with a search for lower states, in our DFT code, 6 runs (54 atoms): 28 to 115 s each on 8 vCPUs (AMD EPYC, Intel Xeon).", "r²SCAN single point of a reference in our DFT code, 2 runs (2 to 4 atoms): 3 to 4 s each on 8 vCPUs (AMD EPYC).", "G₀W₀ of the host in our DFT code (2 atoms): 6 s on 16 vCPUs (AMD EPYC).", "G₀W₀ of a doped supercell in our DFT code, 3 runs (54 atoms): 83 to 89 s each on 16 vCPUs (Intel Xeon)."]}